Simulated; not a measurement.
{"formula": "HfCu2P2", "space_group": "P-3m1", "property": "electric field gradients and quadrupole couplings", "method": {"name": "r²SCAN", "program": "dft", "known_error": "In our tests on 74 crystals, 83 quadrupole couplings of various elements lay typically 10% from the measured ones, and within 25% four times in five, though small ones can be far off."}, "notes": ["The gradients are for atoms at rest. Vzz is the tensor's principal value of largest size. A coupling is the size of eQVzz/h, for the isotope's tabulated quadrupole moment Q (Stone, IAEA, INDC(NDS)-0833, 2021).", "Spin–orbit coupling is left out, which can move the gradients at and beside Hf. In our tests it moved some heavy elements' by next to nothing, and Bi's in Bi₂Se₃ by over half."], "caution": "Some of these results are doubtful; see the notes after them.", "values": {"sites": {"Hf": {"Vzz_1e21_V_per_m2": -3.01, "asymmetry": 0.0, "isotope": "177Hf", "quadrupole_coupling_size_MHz": 246, "highest_NQR_line_MHz": 52.6}, "Cu": {"Vzz_1e21_V_per_m2": 0.68, "asymmetry": 0.0, "Vzz_axis": "along c (towards a neighbouring P)", "isotope": "63Cu", "quadrupole_coupling_size_MHz": 3.62, "highest_NQR_line_MHz": 1.81}, "P": {"Vzz_1e21_V_per_m2": 0.57, "asymmetry": 0.0}}}, "structure": {"cell": {"a": 3.782, "c": 6.135}, "sites": [["Hf", "1a", 0, 0, 0], ["Cu", "2d", "1/3", "2/3", 0.3646], ["P", "2d", "1/3", "2/3", 0.7527]], "relaxed_in": "r²SCAN", "starting_structure": "a calculated one from the Materials Project"}, "ground_state": {"method": "r²SCAN", "program": "dft", "energy_above_hull_meV_per_atom": 0, "magnetic_order": "none"}, "notes_on_the_results": {"notes": ["By Löwdin's projections, Cu's d orbitals hold 9.71 electrons, and dxy + dx²−y² − (dxz + dyz)/2 − dz² is 0.00, with z along the axis of Vzz. These counts move charge from anions to cations, so they compare only between sites with like neighbours, and to about 0.03 electron. A positive imbalance makes Vzz more positive, but uneven p orbitals, which aren't counted, often outweigh it.", "At Hf and P, a coarser mesh of k-points may change the gradient by up to a quarter, or by 0.04 × 10²¹ V/m² where it is small."]}, "run_times": {"this_property": ["r²SCAN single point with electric field gradients (5 atoms, 6,561 k-points): 7 s on 16 vCPUs (AMD EPYC).", "r²SCAN single point with electric field gradients (5 atoms, 3,087 k-points): 21 s on 4 vCPUs (AMD EPYC).", "r²SCAN single point (5 atoms, 1,352 k-points): 9 s on 4 vCPUs (AMD EPYC).", "Together these used 3.9 vCPU-minutes."]}}